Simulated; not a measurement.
{"formula": "PdAu4In2", "space_group": "Cmmm", "property": "relaxed structure and formation energy", "method": {"name": "r²SCAN", "program": "dft", "known_error": "On alloys and other crystals with few anions or none in our tests, it missed measured formation enthalpies by 0.05 eV per atom and volumes by 1.5% on average. Its competing phases and elements may have used any of our builds. Put on one zero, their energies agreed within 0.13 meV per atom in nine of ten, but about one magnetic run in fifty ended in another state."}, "notes": ["A learned potential took the relaxation's first steps, and DFT finished it. No distortion of lower symmetry was looked for, except any that an order of spins or orbitals brings, so the crystal may be unstable against one.", "The values with spin–orbit coupling rest on a further run, with no atom moved. All the others leave it out.", "The hull is built from a list of measured and predicted phases of these elements, in the same method. Most of those were relaxed by a learned potential and then loosely by DFT, which in a few left the potential's cell as it was.", "In our tests the cohesive energies of 22 transition metals missed by 0.4 eV per atom on average, and a compound carries its elements' errors in proportion.", "The states at the Fermi level are averaged over about 0.1 eV.", "A label such as Au1 counts that element's sites, in the structure's order.", "The formation energy is relative to fcc Pd (ferromagnetic in r²SCAN, unlike the real metal; the moments lower that metal by about 10 meV per Pd atom), fcc Au and tetragonal In.", "Our list of phases has no other structure of this formula, so none was compared."], "values": {"formation_energy_eV_per_atom": -0.24, "energy_above_hull_meV_per_atom": 19, "cohesive_energy_eV_per_atom": 3.47, "band_gap_eV": 0.0, "states_at_fermi_level_per_eV_per_atom": 0.36, "unenhanced_sommerfeld_coefficient_mJ_per_K2_per_mol_of_atoms": 0.85, "density_g_per_cm3": 13.8, "volume_Å3_per_atom": 19.32, "magnetic_order": "none", "formation_energy_with_spin_orbit_eV_per_atom": -0.246, "band_gap_with_spin_orbit_eV": 0.0, "states_at_fermi_level_with_spin_orbit_per_eV_per_atom": 0.37, "dimensions_of_bonding": 3, "is_polar": false, "nearest_neighbours_Å": {"Au–Au": 2.79, "Au–In": 2.82, "Pd–In": 2.86}, "neighbours": {"Pd": "4 In at 2.86 Å and 8 Au (4 at 2.91 and 4 at 2.98 Å) [cuboctahedron]", "Au1": "4 Au at 2.79 Å, 2 Pd at 2.91 Å and 4 In at 2.97 Å", "Au2": "4 Au at 2.79 Å, 4 In (2 at 2.82 and 2 at 2.99 Å) and 2 Pd at 2.98 Å", "In": "8 Au (2 at 2.82, 4 at 2.97 and 2 at 2.99 Å), 2 Pd at 2.86 Å and 1 In at 3.65 Å"}, "lowest_mixture_of_other_formulas": [{"formula": "PdAu3In", "space_group": "Cmcm", "share_of_atoms": 0.714, "formation_energy_eV_per_atom": -0.251, "structure_is_from": "Alexandria"}, {"formula": "AuIn", "space_group": "Cmcm", "share_of_atoms": 0.286, "formation_energy_eV_per_atom": -0.28, "structure_is_from": "our own calculations"}], "energy_above_that_mixture_meV_per_atom": 19}, "structure": {"cell": {"a": 7.721, "b": 8.688, "c": 4.032}, "sites": [["Pd", "2a", 0, 0, 0], ["Au", "4e", 0.25, 0.25, 0], ["Au", "4j", 0, 0.2531, 0.5], ["In", "4h", 0.2633, 0, 0.5]], "relaxed_in": "r²SCAN", "before_relaxation": {"source": "a calculated one from the Alexandria database", "space_group": "Cmmm", "cell": {"a": 7.77, "b": 8.686, "c": 4.145}, "sites": [["Pd", "2a", 0, 0, 0], ["Au", "4e", 0.25, 0.25, 0], ["Au", "4j", 0, 0.2501, 0.5], ["In", "4h", 0.2626, 0, 0.5]]}}, "notes_on_the_results": {"notes": ["The relaxed crystal is itself among the listed phases, one from Alexandria.", "No lower state came from starting with parallel spins."]}, "run_times": {"relaxation_and_ground_state": ["The learned potential PET-MAD, first guess at the structure, which DFT may not use (7 atoms): 10 s on 4 vCPUs (AMD EPYC).", "r²SCAN single point, 5 runs (7 atoms): from 10 s (64 k-points, spin-polarised) to 25 s (686 k-points) on 4 vCPUs (AMD EPYC), summing to 85 s.", "r²SCAN relaxation, 2 runs (7 atoms): 11 s (300 k-points, 6 steps) and 12 s (686 k-points, 4 steps) on 16 vCPUs (AMD EPYC).", "r²SCAN single point with band energies (7 atoms, 336 k-points, bands at 274 k-points): 12 s on 16 vCPUs (AMD EPYC).", "r²SCAN single point with density of states (7 atoms, 128 k-points, 1,024-point k-mesh for the density of states): 18 s on 4 vCPUs (AMD EPYC).", "r²SCAN+SOC single point with density of states (7 atoms, 128 k-points, 1,024-point k-mesh for the density of states): 20 s on 16 vCPUs (AMD EPYC).", "Together these used 22 vCPU-minutes."]}}